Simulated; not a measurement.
{"film": "amorphous Ga–Zn oxide (Ga:Zn = 5:1)", "defect": "one H in an oxygen vacancy", "series": "Single H atoms in oxygen vacancies in amorphous Ga–Zn oxide (Ga:Zn = 5:1), from site to site", "method": "Plane-wave PAW DFT in our DFT code, at the one k-point (¼, ¼, ¼) and at the film's own fixed lattice. r²SCAN found the structures, with the middle of a smooth cutoff at 330 eV in the searches and then at 540 eV. HSE06, DD-PBE0 and HISS are single points at those structures, at 510 eV. DD-PBE0 has 1/ε∞ = 0.309 of exact exchange, by the film's calculated ε∞, and HISS is a double range-separated hybrid. An even number of electrons was relaxed without spin, and then tested for a lower magnetic state in r²SCAN, but in the hybrids only at saddles with a narrow gap. \"HSE06, relaxed\" is no single point, but has each structure converged again in HSE06. At each charge DFT relaxed starting structures about the site, and for a full shell that stayed there a learned potential proposed more. The lowest form at the site was taken, which needn't be the lowest in the cell. Where hops were searched, it then settled, step by step, into any lower minimum that it reaches with its electrons kept, either over less than 0.2 eV or, if that minimum is no hop away, by a way no higher than its lowest hop. Values are for the settled form unless they say otherwise. Only forms with the H on metal were searched, and a hydroxyl beside trapped electrons may lie lower. Further electrons count as the defect's if a metal within 4.2 Å of the H has a good share of them, so their trap may be a new bond beside it. Some starts at −1 moved metals or an O by 1 to 3 Å to make room for one, and how fast such a form arises is unknown. The learned potential followed up only the first round of those starts, and only where that gave a new or lower form. A formation energy has the Fermi level at the conduction edge, counts O from ½O₂ and H from ½H₂ at rest, and has Kumagai and Oba's correction for a charge's images. A level (q/q′) is the Fermi level at which those charges tie. Levels are counted from the same method's conduction edge in the perfect cell, with its atoms at rest, so a negative one is in the gap and a positive one in the band. That edge is at Γ, from a 2×2×2 mesh. Electrons that spread over more than a quarter of the atoms are the band's, and give no value. Atoms' shares and charges, lengths and harmonic wavenumbers are r²SCAN's. A free energy adds the ideal gas and three modes for each atom that comes or goes, and no other change in the film's vibrations or edges. To see whether the glass itself had relaxed, each full shell's form was undone, with any missing O put back in the best of up to 25 holes. A form one hop away wasn't, and may include such a gain. It's the end of one of the lowest few hops, and others may end lower. In, Ga and Zn count as bonded to O within 2.65, 2.35 and 2.5 Å, and to H within 2.45, 2.2 and 2.25. A bond to O is broken or made if it passes that by 0.15 Å on both sides. Coordinates are in Å from the O, the vacant site, the H or the middle of two H.", "film's_making": "The film is modelled by 8 cubic, periodic and stoichiometric cells of 174 atoms, with no surface and no hydrogen of their own. A learned potential cooled each from a melt, at 10 K/ps from 1,900 to 700 K, at no pressure. r²SCAN relaxed the cells to zero pressure, though a cube keeps a shear stress of about 1 GPa, and aged them: it put a vacancy (neutral, and +2) or a proton at each O, or a hydride beside each metal atom, relaxed, undid that and relaxed again, and kept any form that was over 0.04 eV lower with no O–O or metal–metal bond. A wider search can still find lower ones. A sputtered or ALD film isn't made so, and its structure may differ.", "known_errors": "At 34 sites r²SCAN's search was repeated with twice the effort and another seed. Of their 60 forms, 49 kept their energy within 0.05 eV. Seven came out lower, by up to 0.4 eV (about 30% of r²SCAN's gap), and four higher, by up to 0.75. Forms in five compositions were relaxed again in cells eight times as large, in r²SCAN at the lower cutoff and with no new search. Some bare vacancies then gave their electrons to the band, and fell by 0.4 to 1.5 eV (30% of r²SCAN's gap or more), so the small cell can hold forms that a film wouldn't. They were all three neutral ones whose filled level lay within 0.3 eV of the conduction edge, three of 13 from there to 0.7, and seven of nine at +1 within 0.6, but none of 13 deeper forms. With electrons kept at the defect, 39 levels moved by 0.05 eV (root mean square; 4% of that gap), and 81 formation energies by 0.06, but 20 others, in which more than five atoms move over 0.5 Å, by 0.18 (15%). At the same structures, 16 r²SCAN levels differed in VASP by 0.04 eV, and 40 formation energies by 0.07 (root mean squares; 3 and 5% of the gap). From each method's conduction edge, 29 levels lay on average 0.57 eV higher in r²SCAN than in the RPA with G₀W₀'s edge, and 0.40 higher in HSE06 (19 and 14% of G₀W₀'s gap). DD-PBE0's and HISS's differed from the RPA's by 2 and 5% of it (root mean squares), though their gaps are 17% wider. Those tests were made before starts that rearrange the film were added at −1. With about twice the starts, that form's energy then stayed within 0.05 eV at 11 of 16 sites, fell at two, by up to 0.7 eV (about half of r²SCAN's gap), and rose at three, by up to 0.5. In cells eight times as large, 20 forms with two electrons trapped beside one H were relaxed again too. Five of the nine whose filled level lay over r²SCAN's conduction edge or within 0.3 eV of it gave them to the band, but none of 11 deeper ones. With their electrons kept, their levels moved by 0.05 eV (root mean square; 3% of r²SCAN's gap). ", "lab_check": "We found no measured thermodynamic level or formation energy of this defect in an amorphous film, so those and their trends with composition are unchecked. In crystalline ZnO, r²SCAN makes H on an O site a shallow donor, as is observed. Five of hydrogen's harmonic wavenumbers in crystalline ZnO and In₂O₃ were 5.3% from measured ones in r²SCAN (root mean square, with the stretches' anharmonicity taken out), which just misses our bar of 5%. This defect's two were 8% low and 5% high. HSE06's gap of amorphous InGaZnO₄ is 21% under measured ones, and DD-PBE0's and HISS's are 8 to 9% over.", "cell": {"atoms": "Ga60 Zn12 O102", "side_Å": 12.86, "film's_density_g/cm³": 5.2}, "site": "cell 7, site 93 (Ga3), an O that was chosen at random, apart from its cell's others", "that_O_in_the_perfect_film": {"its_metals_(and_how_many_O_each_has)": "Ga at 1.85 Å (4 O), Ga at 1.85 Å (4 O), Ga at 1.89 Å (4 O)", "Bader_charge_e": -1.34, "electron's_potential_energy_over_the_mean_at_O_eV": -0.56, "atoms_within_3.5_Å_xyz": "O 0.00 0.00 0.00; Ga -0.51 -0.95 -1.51; Ga 1.57 -0.21 0.95; Ga -1.00 1.40 0.78; O 1.52 1.38 1.79; O 0.58 -2.42 -1.23; O -0.32 0.28 -2.88; O -2.27 -1.28 -1.34; O -2.65 1.28 0.15; O 1.53 -1.82 1.81; O -0.89 1.16 2.63; O -0.22 3.03 0.45; Ga 1.38 1.04 -2.62; O 3.18 -0.17 -0.01; O 1.88 2.21 -1.30; Zn 0.48 -3.16 0.63; Ga 1.66 2.97 0.62"}, "cell's_gap_eV": {"r²SCAN": 2.26, "HSE06": 3.5, "DD-PBE0": 4.81, "HISS": 4.45, "HSE06, relaxed": 3.53}, "calculated_static_permittivity_in_the_correction": 11.0, "charges": [{"charge": "+1", "starting_structures": "26, of which 14 went to another place or bonding", "hydrogen_is": "H on metal", "hydrogen": [{"nearest_O_Å": 2.295, "its_metals": "Ga at 1.58 Å (3 O), Ga at 1.76 Å (4 O)", "Bader_charge_e": -0.48}], "has_settled_at_another_O_site": {"its_metals_(and_how_many_O_each_has)": "Ga at 1.78 Å (4 O), Ga at 1.87 Å (5 O), Ga at 2.09 Å (6 O)", "Bader_charge_e": -1.32, "electron's_potential_energy_over_the_mean_at_O_eV": 0.55}, "from_the_chosen_site_Å": 1.22, "film's_change": {"furthest_move": "O by 1.71 Å", "move_over_0.5_Å": "4 O and 2 Ga", "bonds_broken": "5 Ga–O and 1 Zn–O", "bonds_made": "3 Ga–O and 2 Zn–O"}, "atoms_within_3.5_Å_xyz": "H 0.00 0.00 0.00; Ga 0.94 -0.01 1.27; Ga -1.47 -0.53 -0.82; O -0.59 -2.15 -0.53; O -1.16 0.89 -1.97; Ga 0.58 1.44 -1.92; O 0.23 1.48 1.99; O -2.53 0.39 0.59; O 1.62 -0.10 -2.11; O 2.64 0.18 0.60; Ga -1.60 1.66 1.60; O 0.72 -1.42 2.40; O 1.12 2.59 -0.59; Zn -0.43 -2.75 1.33; Ga 2.90 -0.82 -1.04", "H's_wavenumbers_cm⁻¹": [2055, 840, 700], "formation_energy_eV": {"r²SCAN": 3.99, "HSE06": 4.1, "DD-PBE0": 4.66, "HISS": 4.65, "HSE06, relaxed": 4.11}, "of_which_the_images'_correction_in_r²SCAN_eV": 0.11, "a_lower_form_one_hop_away": {"hop": "H moves among the metals", "barrier_in_r²SCAN_eV": 0.55, "formation_energy_eV": {"r²SCAN": 3.47, "HSE06": 3.64, "DD-PBE0": 4.23, "HISS": 4.29, "HSE06, relaxed": 3.65}}, "formation_energy_at_the_chosen_site,_before_it_settles_eV": {"r²SCAN": 4.53, "HSE06": 4.59, "DD-PBE0": 5.16, "HISS": 5.24, "HSE06, relaxed": 4.6}, "to_add_for_a_free_energy_eV": {"note": "Those two gases can't be in equilibrium together. In H₂, water sets a far lower potential for O, which wasn't calculated."}}, {"charge": "0", "starting_structures": "13, of which 2 gave electrons to the conduction band and 1 trapped their charge elsewhere in the film", "hydrogen_is": "H on metal", "hydrogen": [{"nearest_O_Å": 2.389, "its_metals": "Ga at 1.57 Å (3 O), Ga at 1.86 Å (4 O)", "Bader_charge_e": -0.46}], "trapped_electrons": {"of_the_highest_filled_level": "Ga with 3 O has 42% (and gains 0.59 e)"}, "from_the_chosen_site_Å": 0.61, "film's_change": {"furthest_move": "O by 1.62 Å", "move_over_0.5_Å": "2 O and 2 Ga", "bonds_broken": "4 Ga–O", "bonds_made": "2 Ga–O and 1 Zn–O"}, "trapped_electrons'_Kohn–Sham_level_eV": {"r²SCAN": -0.71, "HSE06": -1.34, "DD-PBE0": -2.49, "HISS": -1.98, "HSE06, relaxed": -1.33}, "formation_energy_eV": {"r²SCAN": 4.56, "HSE06": 4.58, "DD-PBE0": 4.71, "HISS": 5.04, "HSE06, relaxed": 4.56}}, {"charge": "−1", "starting_structures": "99, of which 13 gave electrons to the conduction band, 7 trapped their charge elsewhere in the film and 2 went to another place or bonding", "hydrogen_is": "H on metal", "hydrogen": [{"nearest_O_Å": 2.411, "its_metals": "Ga at 1.55 Å (3 O), Ga at 1.92 Å (4 O)", "Bader_charge_e": -0.44}], "trapped_electrons": {"of_the_highest_filled_level": "Ga with 3 O has 40% (and gains 1.07 e)"}, "from_the_chosen_site_Å": 0.63, "film's_change": {"furthest_move": "O by 1.84 Å", "move_over_0.5_Å": "2 O and 2 Ga", "bonds_broken": "4 Ga–O", "bonds_made": "2 Ga–O and 1 Zn–O"}, "atoms_within_3.5_Å_xyz": "H 0.00 0.00 0.00; Ga 1.03 -0.10 1.15; Ga -1.27 -0.86 -1.16; O -2.40 -0.22 0.15; O -0.11 -2.32 -0.92; O -0.83 0.51 -2.36; Ga 0.88 1.11 -2.26; O 1.07 1.42 2.10; O 2.74 -0.05 0.30; O 1.42 2.28 -0.94; O 1.01 -1.67 2.10; Zn -0.05 -2.98 0.94; O 1.95 -0.42 -2.46; Ga -2.34 1.80 1.30; O -0.89 3.05 0.80; Ga 0.98 3.01 0.97; O -1.40 1.08 2.85", "H's_wavenumbers_cm⁻¹": [2051, 757, 639], "trapped_electrons'_Kohn–Sham_level_eV": {"r²SCAN": -0.4, "HSE06": -0.99, "DD-PBE0": -2.09, "HISS": -1.5, "HSE06, relaxed": -1.09}, "formation_energy_eV": {"r²SCAN": 4.65, "HSE06": 4.38, "DD-PBE0": 4.03, "HISS": 4.6, "HSE06, relaxed": 4.33}, "of_which_the_images'_correction_in_r²SCAN_eV": 0.11, "to_add_for_a_free_energy_eV": {"for its H, against 0.05 bar of H₂": {"100 °C": 0.33}, "note": "Those two gases can't be in equilibrium together. In H₂, water sets a far lower potential for O, which wasn't calculated."}}], "level_(+1/−1)_from_the_conduction_edge_eV": {"r²SCAN": 0.33, "HSE06": 0.14, "DD-PBE0": -0.32, "HISS": -0.03, "HSE06, relaxed": 0.11}, "that_level_with_the_lower_forms_one_hop_away_eV": {"r²SCAN": 0.59, "HSE06": 0.37, "DD-PBE0": -0.1, "HISS": 0.15, "HSE06, relaxed": 0.34}, "stable_charge_at_the_conduction_edge,_before_any_hop": {"r²SCAN": "+1", "HSE06": "+1", "DD-PBE0": "−1", "HISS": "−1", "HSE06, relaxed": "+1"}, "those_methods_agree_on_it": false, "formation_energy_of_this_site's_vacancy_with_no_H,_before_any_settling_elsewhere,_by_charge_eV": {"+2": {"r²SCAN": 3.87, "HSE06": 4.13, "DD-PBE0": 5.22, "HISS": 5.03, "HSE06, relaxed": 4.17}, "0": {"r²SCAN": 4.02, "HSE06": 3.79, "DD-PBE0": 3.87, "HISS": 4.13, "HSE06, relaxed": 3.79}}, "energy_of_filling_it_from_H₂,_for_each_H,_with_electrons_at_the_conduction_edge_eV": {"from charge 0 to +1": {"r²SCAN": 0.51, "HSE06": 0.8, "DD-PBE0": 1.29, "HISS": 1.11, "HSE06, relaxed": 0.81}, "from charge +2 to +1": {"r²SCAN": 0.66, "HSE06": 0.46, "DD-PBE0": -0.06, "HISS": 0.21, "HSE06, relaxed": 0.43}}, "notes": ["At charge +1, it settled outside the places or the bonding that were searched, and the values are for where it went.", "At charge +1, the film doesn't go back once the defect is undone, but in r²SCAN stays 0.08 eV over where it began.", "In HISS, the other charge is the stable one after that hop."], "note_on_the_runs": "A run of rough relaxations has up to four, with the time of all and the steps of the longest.", "run_times": ["rough r²SCAN relaxations of a search, in our DFT code, 72 runs (174 atoms): 52 to 2,068 s each on 4 vCPUs (AMD EPYC, AMD EPYC 9755, Intel Xeon).", "relaxations with a learned potential, and not DFT, 2 runs (174 atoms): 6 to 8 s each on one shared H100.", "rough r²SCAN relaxations of a search, in our DFT code, 6 runs (174 atoms): 95 to 1,057 s each on 8 vCPUs (AMD EPYC 9755, Intel Xeon).", "rough r²SCAN relaxations of a search, in our DFT code, 10 runs (174 atoms): 10 to 48 s each on one H100.", "r²SCAN relaxation and single point, in our DFT code, 4 runs (174 atoms): 12 to 17 s each on one H100.", "single points in HSE06, DD-PBE0, HISS, with the search for lower states, in our DFT code, 6 runs (174 atoms): 37 to 92 s each on one H100.", "HSE06 relaxation and single point, in our DFT code, 6 runs (174 atoms): 21 to 47 s each on one H100.", "r²SCAN force constants by finite differences, in our DFT code, 3 runs (174 atoms): 367 to 675 s each on 8 vCPUs (AMD EPYC 9755, Intel Xeon).", "r²SCAN relaxation and single point, in our DFT code, 4 runs (174 atoms): 319 to 465 s each on 8 vCPUs (AMD EPYC 9755, Intel Xeon).", "the molecule O₂ in each method, in our DFT code (2 atoms): 44 s on one H200.", "the molecule H₂ in each method, in our DFT code (2 atoms): 41 s on one H200.", "single points in r²SCAN, HSE06, DD-PBE0, HISS, with the search for lower states, in our DFT code (174 atoms): 127 s on one H100.", "single points in HSE06, with the search for lower states, in our DFT code (174 atoms): 41 s on one H100."]}